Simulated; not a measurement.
{"material": "amorphous SiO₂/largely crystalline HfO₂ with an oxide layer of 50% Lu and 50% Pa", "family": "dipole layers between amorphous silica and largely crystalline hafnia", "design": {"dopant": "Lu", "codopant": "Pa", "share": 50}, "added_cations_1e14_per_cm2": {"Lu": 3.63, "Pa": 3.63}, "method": "Learned potentials made this structure. NEP89 quenched the two films, and PET-MAD relaxed them, and then, with every mass set to 25 u, melted the middle of the stack at 5000 K, held it at 3200 K for 4.5 ps, cooled it to 1400 K in 9 ps and then to 100 K, and relaxed it. r²SCAN at 500 eV (PAW, Γ point, dipole correction) then relaxed it for up to 12 steps, towards 0.12 eV/Å. Atoms tagged 0 stayed where the potentials put them, and those tagged 2 moved as one body. The undoped stacks' and crystalline oxides' values were calculated beforehand in the DFT code, with the same PAW files. A threshold shift is the vacuum step of a blank, which is the same stack with a layer of HfO₂, less this stack's.", "check_against_measurements": "This method missed its check: for six elements, differences between mean shifts were 0.32 V off, where 0.25 was allowed and predicting no change gives 0.44. That supports a large change's direction, and not its size. The other quantities are unchecked. No measured shift was compared for Lu. No measured shift was compared for Pa.", "limits": "There is no silicon channel, gate metal or fixed charge, and the layer was put at the interface by hand. The potentials have no explicit long-range electrostatics. PET-MAD's energies favour large dipoles more than r²SCAN's do, so it probably exaggerates differences between layers. The slab's free faces can set its gap. The melt's height is fixed by an assumed volume for each oxide, which the added thickness mostly repeats.", "note": "This is one small glass. Its step scatters from glass to glass by 0.6 to 1.2 V, depending on the layer, so only the mean of many is a prediction. A state's shares are as the DFT code divides it among the atoms, and another division would give other shares.", "zero_of_the_shifts": "The blank only adds HfO₂ to HfO₂, which should shift nothing, yet its vacuum step lies 0.26 ± 0.05 V from that of the stack with no layer, for an unknown cause. So the zero of these shifts is unsure by about that much, and those from the blank were mostly more negative than the measured ones.", "threshold_shift_of_all_cells_V": {"mean": 0.011, "standard_error": 0.061, "cells": 128, "mean_from_the_stack_with_no_layer": 0.276}, "r2SCAN": {"vacuum_step_hafnia_less_silica_eV": -1.27, "slab_gap_eV": 2.825, "highest_filled_state_shares": {"O": 0.93, "Si": 0.01, "Hf": 0.03, "Lu": 0.01, "Pa": 0.02}, "lowest_empty_state_shares": {"O": 0.12, "Si": 0.0, "Hf": 0.01, "Lu": 0.01, "Pa": 0.86}, "threshold_shift_V": 0.294, "largest_force_left_eV_per_angstrom": 2.329, "dopants": {"Lu": {"effective_coordination_number": 5.19, "oxygen_bond_angstrom": 2.197, "share_of_its_oxygens_on_Si": 0.45, "share_of_its_oxygens_on_Hf": 0.35}, "Pa": {"effective_coordination_number": 5.55, "oxygen_bond_angstrom": 2.176, "share_of_its_oxygens_on_Si": 0.25, "share_of_its_oxygens_on_Hf": 0.45}}, "Si_O_Si_bridges": 41, "oxygens_on_one_Si": 15, "O_O_bonds": 0}, "structure_from_the_learned_potentials": {"cell_angstrom": [10.5, 10.5, 29.0], "elements": "O O O O O O Si O Si Si Si O O O O O Si Si Si O O O O O O Si Si Si O O O Si O O O O Si O O O O Si O O O O Si Si O O Si Si O O Si O O O O O Si Si Si Si O O O Si O O O Si O O Hf O O Hf O Hf O O O Hf O Hf O O O O Hf O Hf Hf Hf Hf O O O O O O Hf O O O Hf O Hf O O O O Hf O O Hf Hf O O O Hf O O Hf O Hf O O O Hf Hf O O O Hf Hf O O O O Hf O O Lu O Lu O O O Pa O Lu O Pa O Pa O O O O O Lu O O O Pa O", "tags": "101110011011010001010010011000100001011110010000100011110011111001010101211122122221221112212111211211222111121122221212211221122111221221112221111111111111111111111111", "positions_angstrom": [[7.801, 2.472, 9.81], [5.072, 6.774, 6.34], [5.49, 9.012, 10.36], [0.014, 3.288, 11.85], [0.611, 8.955, 12.344], [7.881, 7.636, 6.002], [1.552, 8.604, 6.345], [3.154, 8.682, 11.832], [3.032, 5.796, 9.501], [4.148, 9.952, 6.178], [4.835, 1.478, 18.018], [4.03, 6.919, 10.089], [2.979, 3.093, 6.247], [3.532, 2.548, 12.116], [3.766, 5.393, 8.07], [9.77, 1.144, 8.434], [4.413, 2.364, 6.478], [4.445, 8.046, 11.122], [8.202, 1.289, 8.838], [3.138, 4.54, 10.515], [1.189, 4.68, 7.829], [5.832, 3.13, 6.17], [1.738, 0.72, 11.975], [2.469, 7.542, 7.21], [9.342, 5.638, 5.281], [1.995, 8.291, 12.971], [3.373, 0.96, 11.824], [9.357, 4.074, 5.728], [6.7, 7.83, 8.194], [0.802, 9.751, 7.208], [1.513, 6.391, 9.512], [0.252, 5.694, 8.69], [4.373, 0.968, 5.63], [9.897, 6.681, 7.689], [2.63, 5.498, 5.746], [7.866, 8.163, 10.749], [3.447, 0.871, 8.632], [9.58, 3.683, 14.335], [0.885, 9.824, 9.764], [5.616, 3.698, 10.829], [8.004, 4.33, 11.569], [7.42, 2.819, 6.45], [1.883, 1.278, 8.448], [6.938, 1.864, 12.212], [0.444, 3.66, 5.64], [4.423, 2.023, 8.067], [1.805, 4.212, 6.372], [0.62, 0.262, 8.448], [6.563, 10.113, 18.252], [3.784, 10.035, 7.77], [9.432, 7.019, 6.149], [6.34, 7.835, 6.616], [4.638, 1.376, 16.369], [9.84, 4.953, 9.784], [6.946, 8.767, 9.572], [1.854, 6.72, 13.092], [8.34, 2.939, 5.042], [7.462, 1.465, 7.384], [2.34, 8.973, 14.429], [3.739, 0.688, 10.247], [4.18, 3.87, 11.529], [9.648, 4.548, 11.366], [5.404, 5.998, 13.246], [3.541, 6.37, 6.795], [8.438, 3.956, 7.126], [7.538, 10.33, 9.389], [2.795, 9.296, 5.472], [7.082, 3.043, 11.166], [5.598, 9.187, 6.052], [9.698, 0.484, 11.249], [0.24, 7.899, 5.606], [0.581, 10.227, 11.302], [7.746, 3.151, 21.94], [3.496, 1.473, 20.465], [2.412, 6.643, 19.82], [6.935, 4.651, 17.075], [7.746, 10.152, 21.94], [3.908, 1.397, 22.437], [4.222, 4.608, 16.293], [1.242, 6.646, 23.532], [7.79, 1.399, 23.897], [10.274, 6.648, 22.138], [10.273, 3.148, 22.14], [10.25, 1.557, 18.045], [2.537, 4.897, 23.908], [1.243, 3.146, 23.532], [8.922, 4.907, 20.213], [9.295, 7.102, 14.541], [8.545, 1.414, 20.26], [7.79, 4.899, 23.895], [6.497, 3.146, 23.527], [3.769, 8.468, 20.218], [9.16, 4.898, 22.424], [2.355, 3.088, 19.784], [7.652, 3.216, 19.773], [7.808, 10.032, 19.754], [0.096, 1.397, 23.953], [1.173, 4.828, 19.953], [1.114, 6.676, 18.23], [5.35, 1.396, 23.958], [9.438, 10.177, 18.438], [6.416, 4.933, 19.851], [1.243, 10.146, 23.533], [0.096, 4.898, 23.954], [2.496, 6.65, 21.951], [2.228, 1.269, 15.06], [2.35, 7.959, 16.66], [4.102, 8.995, 16.363], [10.294, 4.934, 18.446], [10.272, 10.146, 22.141], [3.705, 2.74, 18.236], [1.148, 1.315, 19.533], [5.021, 10.147, 22.145], [6.496, 6.646, 23.526], [2.537, 1.4, 23.909], [5.349, 8.396, 23.958], [5.15, 8.659, 18.537], [9.16, 1.397, 22.425], [1.189, 8.366, 20.232], [2.495, 3.151, 21.949], [7.747, 6.651, 21.94], [7.554, 6.701, 19.799], [3.653, 7.007, 18.135], [2.538, 8.399, 23.906], [3.909, 8.396, 22.435], [8.976, 8.362, 20.251], [10.45, 8.375, 18.647], [5.35, 4.897, 23.958], [7.789, 8.398, 23.894], [6.111, 2.282, 18.703], [2.493, 10.195, 19.836], [3.717, 0.02, 15.009], [0.095, 8.396, 23.954], [5.021, 3.147, 22.145], [6.448, 8.404, 20.13], [6.497, 10.146, 23.527], [9.16, 8.397, 22.424], [1.675, 3.78, 14.458], [1.77, 9.425, 18.072], [0.252, 8.427, 16.438], [5.021, 6.646, 22.143], [3.908, 4.896, 22.436], [2.495, 10.153, 21.95], [3.669, 4.89, 20.111], [7.89, 0.024, 12.08], [7.914, 8.556, 16.369], [8.182, 7.119, 12.673], [10.191, 1.07, 16.154], [9.954, 5.259, 16.432], [6.689, 6.039, 14.115], [5.168, 4.914, 18.022], [9.08, 3.165, 18.332], [2.755, 3.068, 16.215], [9.861, 5.846, 12.305], [0.242, 2.201, 13.822], [7.833, 9.019, 13.537], [9.235, 9.469, 15.279], [1.164, 3.277, 17.803], [4.158, 0.088, 18.594], [4.448, 4.817, 12.888], [2.072, 6.254, 15.726], [9.282, 0.607, 13.768], [8.019, 6.357, 16.343], [4.195, 0.272, 13.05], [5.308, 7.314, 12.361], [9.014, 6.702, 18.334], [0.481, 5.638, 14.53], [6.329, 6.981, 18.048]]}, "structure_after_r2SCAN": {"cell_angstrom": [10.5, 10.5, 29.0], "elements": "O O O O O O Si O Si Si Si O O O O O Si Si Si O O O O O O Si Si Si O O O Si O O O O Si O O O O Si O O O O Si Si O O Si Si O O Si O O O O O Si Si Si Si O O O Si O O O Si O O Hf O O Hf O Hf O O O Hf O Hf O O O O Hf O Hf Hf Hf Hf O O O O O O Hf O O O Hf O Hf O O O O Hf O O Hf Hf O O O Hf O O Hf O Hf O O O Hf Hf O O O Hf Hf O O O O Hf O O Lu O Lu O O O Pa O Lu O Pa O Pa O O O O O Lu O O O Pa O", "tags": "101110011011010001010010011000100001011110010000100011110011111001010101211122122221221112212111211211222111121122221212211221122111221221112221111111111111111111111111", "positions_angstrom": [[7.774, 2.45, 9.827], [5.072, 6.774, 6.34], [5.674, 8.859, 10.594], [-0.081, 3.316, 11.654], [0.586, 9.116, 12.376], [7.881, 7.636, 6.002], [1.552, 8.604, 6.345], [3.132, 8.821, 11.655], [3.059, 5.845, 9.524], [4.148, 9.952, 6.178], [5.168, 1.739, 17.536], [4.099, 6.924, 10.139], [2.979, 3.093, 6.247], [3.561, 2.586, 11.976], [3.766, 5.393, 8.07], [9.77, 1.144, 8.434], [4.413, 2.364, 6.478], [4.479, 7.967, 11.29], [8.202, 1.289, 8.838], [3.084, 4.621, 10.573], [1.189, 4.68, 7.829], [5.832, 3.13, 6.17], [1.788, 0.789, 11.863], [2.469, 7.542, 7.21], [9.342, 5.638, 5.281], [2.037, 8.433, 12.817], [3.422, 1.013, 11.712], [9.357, 4.074, 5.728], [6.7, 7.83, 8.194], [0.802, 9.751, 7.208], [1.513, 6.404, 9.496], [0.252, 5.694, 8.69], [4.373, 0.968, 5.63], [9.897, 6.681, 7.689], [2.63, 5.498, 5.746], [8.077, 7.95, 10.491], [3.447, 0.871, 8.632], [9.602, 3.939, 14.049], [0.837, 9.819, 9.76], [5.551, 3.818, 10.605], [7.925, 4.45, 11.439], [7.42, 2.819, 6.45], [1.883, 1.278, 8.448], [6.74, 2.07, 12.156], [0.444, 3.66, 5.64], [4.423, 2.023, 8.067], [1.805, 4.212, 6.372], [0.62, 0.262, 8.448], [6.348, 10.836, 17.681], [3.784, 10.035, 7.77], [9.432, 7.019, 6.149], [6.34, 7.835, 6.616], [4.992, 1.747, 15.869], [9.763, 4.937, 9.663], [7.004, 8.688, 9.582], [1.849, 6.865, 12.876], [8.34, 2.939, 5.042], [7.462, 1.465, 7.384], [2.484, 9.092, 14.255], [3.826, 0.644, 10.188], [4.211, 3.956, 11.504], [9.558, 4.6, 11.23], [5.184, 5.954, 13.781], [3.541, 6.37, 6.795], [8.438, 3.956, 7.126], [7.536, 10.327, 9.445], [2.795, 9.296, 5.472], [6.969, 3.189, 11.063], [5.598, 9.187, 6.052], [9.73, 0.642, 11.267], [0.24, 7.899, 5.606], [0.575, 10.326, 11.269], [7.783, 3.691, 21.345], [3.558, 1.984, 19.848], [2.369, 7.14, 19.292], [6.986, 4.872, 16.982], [7.782, 10.692, 21.345], [3.944, 1.937, 21.842], [4.571, 5.336, 15.302], [1.279, 7.186, 22.937], [7.827, 1.939, 23.302], [10.311, 7.188, 21.543], [10.31, 3.688, 21.545], [10.317, 2.059, 17.547], [2.574, 5.437, 23.313], [1.279, 3.686, 22.938], [8.972, 5.457, 19.661], [9.224, 7.36, 14.199], [8.648, 1.936, 19.664], [7.826, 5.439, 23.3], [6.534, 3.686, 22.932], [3.792, 8.951, 19.617], [9.196, 5.437, 21.83], [2.482, 3.563, 19.139], [7.666, 3.787, 19.185], [7.788, 10.633, 19.143], [0.133, 1.937, 23.358], [1.259, 5.315, 19.46], [1.052, 7.166, 17.758], [5.387, 1.936, 23.363], [9.347, 10.687, 17.738], [6.406, 5.484, 19.444], [1.28, 10.686, 22.938], [0.132, 5.438, 23.359], [2.533, 7.19, 21.356], [2.488, 1.584, 14.735], [2.294, 8.259, 16.122], [4.246, 9.23, 16.036], [10.336, 5.424, 18.006], [10.309, 10.686, 21.546], [3.957, 3.304, 17.576], [1.187, 1.776, 18.985], [5.057, 10.687, 21.55], [6.533, 7.186, 22.931], [2.574, 1.94, 23.314], [5.386, 8.936, 23.363], [5.053, 9.1, 17.928], [9.197, 1.937, 21.83], [1.185, 8.894, 19.672], [2.532, 3.691, 21.354], [7.784, 7.191, 21.345], [7.54, 7.213, 19.264], [3.627, 7.321, 17.635], [2.574, 8.939, 23.312], [3.946, 8.936, 21.84], [8.98, 8.98, 19.676], [10.413, 8.883, 18.089], [5.386, 5.436, 23.363], [7.826, 8.938, 23.299], [6.16, 2.745, 18.445], [2.477, 10.684, 19.248], [3.943, 0.336, 14.786], [0.132, 8.936, 23.36], [5.057, 3.687, 21.55], [6.503, 8.97, 19.408], [6.534, 10.686, 22.932], [9.197, 8.937, 21.829], [1.608, 3.978, 14.071], [1.788, 9.813, 17.483], [0.19, 8.796, 15.927], [5.058, 7.186, 21.548], [3.944, 5.436, 21.841], [2.532, 10.693, 21.356], [3.739, 5.363, 19.498], [7.774, 0.29, 11.891], [7.672, 8.785, 15.962], [7.981, 7.077, 12.438], [10.478, 1.661, 15.656], [9.839, 5.604, 16.041], [6.848, 6.028, 13.994], [5.136, 5.375, 17.585], [9.196, 3.659, 17.84], [3.005, 3.472, 15.576], [9.824, 5.922, 12.119], [0.191, 2.341, 13.606], [7.672, 9.126, 13.144], [9.028, 9.594, 14.815], [1.335, 3.767, 17.309], [4.025, 0.559, 17.956], [4.597, 4.702, 12.895], [1.953, 6.411, 15.466], [8.947, 0.879, 13.693], [7.911, 6.595, 15.907], [4.348, 0.32, 12.846], [4.984, 7.281, 12.745], [9.002, 7.2, 17.845], [0.384, 5.781, 14.168], [6.227, 7.307, 17.542]]}, "run_times": ["melt and quench of 2 cells with the learned potential PET-MAD, 64 runs (168 atoms): 2,762 to 5,632 s each on 4 vCPUs (AMD EPYC, Intel Xeon).", "r²SCAN relaxation, 128 runs (168 atoms): 359 to 2,607 s each on 16 vCPUs (AMD EPYC, Intel Xeon).", "HSE06 single point, 4 runs (168 atoms): 468 to 1,078 s each on 16 vCPUs (AMD EPYC, Intel Xeon)."]}